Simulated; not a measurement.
{"property": "adsorption energy", "adsorbate": "AcOH", "adsorbate_name": "acetic acid", "adsorbate_formula": "C2H4O2", "surface": "bare C54-TiSi₂(001)", "series": ["Adsorption of the carboxylic acids, RCOOH, on bare C54-TiSi₂(001), changing the group R", "Adsorption of AcOH on bare silicides and aluminides, changing the compound"], "definition": "The energy of the slab with one adsorbate, less those of the relaxed clean slab and the free adsorbate, so that a negative one means binding. It has no zero-point, thermal or spin–orbit term.", "method": "Plane-wave PAW DFT, with a dipole correction and Gaussian smearing of 0.2 eV, extrapolated to none. r²SCAN+rVV10 relaxed the slabs at a cutoff of 570 eV with a shifted 2×2 mesh, and their energies are single points with a Γ-centred 3×3 mesh. rev-vdW-DF2, vdW-DF2 and optB88-vdW each relaxed the lowest structure and its references again, with no search of its own (so a looser form may be lower in it) and with the slab scaled to its own lattice, at 510 eV (570 for vdW-DF2 and optB88-vdW). The free adsorbate is in a box, at Γ with 0.01 eV of smearing. The DFT code's cutoffs are the middle of a smooth edge, and its single points have its search for lower electronic states. The slab's runs have no spin.", "slab": "The slab was cut from the bulk crystal, with 4 atomic layers. The lowest 2 are held at the bulk's places. Its cell has 32 Ti and 64 Si, and one adsorbate on one side, which is 0.64 per nm².", "search": "The learned potential PET-MAD with D3 and another learned potential proposed poses from 240 starts and 48 further moves. DFT took a few steps in 10 trials, and went on to relax 3. The search was for the whole molecule, and didn't look for its reactions, whose products may lie much lower. Starts were put in contact, so a barrier may lie between the gas and a structure here.", "known_errors": "This sort of face wasn't checked against measurements. On others r²SCAN+rVV10 mostly bound small adsorbates too strongly, with mean errors of 23% for atoms, radicals and CO on bare metals, 31% for other molecules there and 41% on bare conducting compounds. Against the RPA on its own structures, on Cu, Ru, Mo and TiN, r²SCAN+rVV10 bound molecules more strongly by 0.42 eV on average (44%, in 38 cases), and atoms and radicals by 0.45 eV (12%, in 17). rev-vdW-DF2 did so by 21% and 13%. In 70 random cases, two searches that were at least as thorough as this one differed by over 0.05 eV in five (by up to 1.2 eV, or about 50%), and in a sixth only one of them found a minimum with the molecule whole. So a lower structure is missed in a few per cent or more. In 25 cases, 1.3 to 2 times the area moved the energy by 0.02 eV on average (1%), and 0.19 at most. On ten metallic faces two more held layers moved CO's and O's energies by 0.06 eV on average (2%), and by 0.13 at most.", "notes": ["This four-layer slab takes a slight (2×1) distortion, which is calculated and not a measured one.", "The energies here count from a higher, metastable form."], "adsorption_energy_eV": {"r²SCAN+rVV10": -2.24, "rev-vdW-DF2": -2.07, "vdW-DF2": null, "optB88-vdW": -2.1}, "why_null": {"vdW-DF2": "The slab doesn't keep its form in that functional, where atoms of the clean one moved by up to 1.0 Å."}, "agreement": "The 3 functionals agree on the sign. They span 0.17 eV, or 8% of r²SCAN+rVV10's value.", "log10_of_the_desorption_rate_per_s": {"about": "Only an estimate, which takes the binding energy for the barrier. Its prefactor of 1e16 per second is assumed, and could be off by two or three powers of ten. Each 0.1 eV of error in the energy is about another, and r²SCAN+rVV10 mostly binds too strongly, so the true rate is probably higher, and may lie outside the range. A reaction may come first.", "150 °C": {"r²SCAN+rVV10": -11, "range_over_the_functionals": [-11, -9]}, "300 °C": {"r²SCAN+rVV10": -4, "range_over_the_functionals": [-4, -2]}}, "in_r²SCAN+rVV10": {"geometry": {"about": "A bond here is a distance within 0.4 Å of the sum of two covalent radii, or 0.3 Å with H.", "binding": "1 of its O is bonded to 1 Ti of the surface; 1 of its O is bonded to 1 Si and 1 Ti of the surface; 1 of its C is bonded to 1 Si of the surface.", "bonds_to_the_surface": {"adsorbate O (which had bonds to 1 C and 1 H) to surface Ti": {"ang": [2.15], "bond_index_ICOBI": [0.3]}, "adsorbate O (which had bonds to 1 C) to surface Ti": {"ang": [2.29], "bond_index_ICOBI": [0.26]}, "adsorbate O (which had bonds to 1 C) to surface Si": {"ang": [1.83], "bond_index_ICOBI": [0.51]}, "adsorbate C (which had bonds to 1 C and 2 O) to surface Si": {"ang": [1.98], "bond_index_ICOBI": [0.68]}}, "height_of_its_lowest_O_over_the_outermost_Si_and_Ti_ang": 1.51, "its_most_changed_bonds_free_and_adsorbed_ang": {"C–O": [[1.203, 1.422], [1.356, 1.476]], "C–C": [[1.496, 1.503]], "C–H": [[1.085, 1.091], [1.091, 1.095], [1.09, 1.091]]}, "largest_move_in_the_slab_but_for_H_ang": {"Si": 0.15}, "shortest_distance_to_its_periodic_images_ang": 9.09}, "parts_of_the_energy_eV": {"straining_the_slab": 0.19, "straining_the_adsorbate": 3.71, "joining_the_two_in_those_shapes": -6.14}, "rVV10's_term_within_the_whole_eV": -0.34, "bader_charges_e": {"net_on_the_adsorbate's_atoms": -1.53, "at_its_closest_bonds_before_and_after": {"adsorbate O (which had bonds to 1 C and 1 H)": [-1.15, -1.16], "surface Ti": [1.23, 1.34], "adsorbate O (which had bonds to 1 C)": [-1.23, -1.36], "adsorbate C (which had bonds to 1 C and 2 O)": [1.64, 0.33]}}, "dipole_of_the_free_adsorbate_debye": 1.77, "work_function_clean_and_covered_eV": [3.84, 3.52], "d_band_centre_of_the_clean_site_from_the_fermi_level_eV": {"Ti": 0.96}, "other_relaxed_structures": [{"binding": "2 of its O are each bonded to 1 Ti of the surface; 1 of its C is bonded to 1 Si of the surface. Within the slab 2 Si–Si bonds opened.", "closest_bonds": ["adsorbate O (which had bonds to 1 C) to surface Ti, 1.97 Å", "adsorbate O (which had bonds to 1 C and 1 H) to surface Ti, 2.16 Å"], "energy_from_the_same_zero_eV": -2.08}, {"binding": "1 of its O is bonded to 1 Ti of the surface; 1 of its O is bonded to 1 Si and 1 Ti of the surface; 1 of its C is bonded to 1 Si of the surface. It has gone into one of the slab's bonds. Within the slab 1 Si–Si bond opened.", "energy_from_the_same_zero_eV": -1.68}], "structure": {"about": "In Å, from the slab's nearest atom, with z along the outward normal.", "cell_ang": [[12.547, 0.0, 0.0], [-1.763, 12.492, 0.0], [0.0, 0.0, 27.0]], "adsorbate": ["C 1.22 -2.47 3.02", "C 0.53 -2.03 1.76", "O 0.85 -0.67 1.48", "O -0.93 -2.12 1.96", "H 0.92 -1.83 3.86", "H 2.30 -2.39 2.90", "H 0.96 -3.50 3.25", "H -1.21 -1.45 2.60"], "nearest_atoms_of_the_slab": ["Si 0.00 0.00 0.00", "Si 0.88 -2.99 0.06", "Ti -1.87 -2.32 0.03", "Ti 2.61 -0.64 0.02", "Si 1.69 1.99 -0.02", "Si 3.39 -3.14 -0.05", "Si -2.56 0.18 -0.06", "Si -0.88 -4.95 -0.01", "Ti 0.40 -1.50 -2.06", "Ti -0.99 2.42 -0.07"]}}, "as_the_other_functionals_relaxed_it": {"rev-vdW-DF2": {"lattice_longer_by_percent": 0.6, "bond_from_its_O_to_Ti_ang": 2.17}, "optB88-vdW": {"lattice_longer_by_percent": 1.0, "bond_from_its_O_to_Ti_ang": 2.18}}, "orbital_levels_from_the_vacuum_eV": {"about": "An empty level within 1.2 eV of the vacuum is left out.", "r²SCAN+rVV10": {"free_adsorbate": {"highest_filled": -6.82}}}, "runs_below": "They are those on the slab with its adsorbate, and any that ran out of memory. The references' had like inputs, and are left out with their warnings. The first steps were stopped after six on purpose, which the DFT code can call a failure.", "run_times": ["relaxations with a learned potential, and not DFT (104 atoms): 31 s on one shared H100.", "search for poses with the learned potential PET-MAD-S 1.6.0 and D3 (104 atoms): 1,553 s on 16 vCPUs (AMD EPYC).", "r²SCAN+rVV10 first steps from several poses in the DFT code, 3 runs (104 atoms): 511 to 1,019 s each on 8 vCPUs (AMD EPYC).", "r²SCAN+rVV10 relaxation, 2 runs (104 atoms): 124 to 214 s each on 8 vCPUs (AMD EPYC).", "r²SCAN+rVV10 single point, 3 runs (104 atoms): 284 to 505 s each on 16 vCPUs (AMD EPYC).", "rev-vdW-DF2 relaxation (104 atoms): 259 s on 8 vCPUs (AMD EPYC).", "rev-vdW-DF2 single point (104 atoms): 81 s on 16 vCPUs (AMD EPYC).", "vdW-DF2 relaxation (104 atoms): 1,103 s on 8 vCPUs (AMD EPYC).", "vdW-DF2 single point (104 atoms): 95 s on 16 vCPUs (AMD EPYC).", "optB88-vdW relaxation (104 atoms): 335 s on 8 vCPUs (AMD EPYC).", "optB88-vdW single point (104 atoms): 93 s on 16 vCPUs (AMD EPYC)."]}